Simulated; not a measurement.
{"formula": "La2ZnO4", "space_group": "Pnma", "property": "relaxed structure and formation energy", "method": {"name": "r²SCAN", "program": "dft", "known_error": "On oxides and halides in our tests, it missed measured formation enthalpies by 0.07 eV per atom and volumes by 1% on average. Its competing phases and elements may have used any of our builds. Put on one zero, their energies agreed within 0.13 meV per atom in nine of ten, but about one magnetic run in fifty ended in another state."}, "notes": ["The hull is built from a list of measured and predicted phases of these elements, in the same method. Most of those were relaxed by a learned potential and then loosely by DFT, which in a few left the potential's cell as it was.", "A label such as La1 counts that element's sites, in the structure's order.", "The formation energy is relative to double hcp La, hcp Zn and O₂ molecules.", "The relaxed crystal is itself among the listed phases, one from the Materials Project.", "The gap in r²SCAN is typically 20 to 30% too narrow, by our tests."], "values": {"formation_energy_eV_per_atom": -3.061, "energy_above_hull_meV_per_atom": 37, "cohesive_energy_eV_per_atom": 6.02, "band_gap_eV": 3.29, "gap_is_direct": false, "least_direct_gap_eV": 3.33, "density_g_per_cm3": 5.61, "volume_Å3_per_atom": 17.23, "magnetic_order": "none", "dimensions_of_bonding": 3, "is_polar": false, "nearest_neighbours_Å": {"Zn–O": 1.84, "La–O": 2.38}, "neighbours": {"La1": "6 O at 2.38 to 2.48 Å", "La2": "7 O at 2.43 to 2.73 Å", "Zn": "3 O (1 at 1.84, 1 at 1.88 and 1 at 1.89 Å) [ZnO₃ trigonal plane]", "O1": "4 La (1 at 2.38, 2 at 2.43 and 1 at 2.46 Å)", "O2, O3 and O4": "1 Zn at 1.84 to 1.89 Å and 3 La at 2.43 to 2.73 Å"}, "shortest_distances_of_other_pairs_Å": {"La–Zn": 3.33, "La–La": 3.81, "Zn–Zn": 3.83}, "lowest_mixture_of_other_formulas": [{"formula": "La2O3", "space_group": "P-3m1", "share_of_atoms": 0.714, "formation_energy_eV_per_atom": -3.683, "structure_is_from": "the Materials Project"}, {"formula": "ZnO", "space_group": "P6_3mc", "share_of_atoms": 0.286, "formation_energy_eV_per_atom": -1.636, "structure_is_from": "the Materials Project"}], "energy_above_that_mixture_meV_per_atom": 37}, "structure": {"cell": {"a": 11.389, "b": 3.835, "c": 11.044}, "sites": [["La", "4c", 0.0972, 0.25, 0.1935], ["La", "4c", 0.113, 0.25, 0.5931], ["Zn", "4c", 0.1896, 0.25, 0.8838], ["O", "4c", 0.0177, 0.25, 0.3932], ["O", "4c", 0.0339, 0.25, 0.8268], ["O", "4c", 0.2535, 0.25, 0.0368], ["O", "4c", 0.2799, 0.25, 0.7403]], "relaxed_in": "r²SCAN", "before_relaxation": {"source": "a calculated one from the Materials Project", "space_group": "Pnma", "cell": {"a": 11.449, "b": 3.851, "c": 11.122}, "sites": [["La", "4c", 0.0976, 0.25, 0.1879], ["La", "4c", 0.1123, 0.25, 0.5903], ["Zn", "4c", 0.1901, 0.25, 0.8814], ["O", "4c", 0.0174, 0.25, 0.3897], ["O", "4c", 0.0284, 0.25, 0.8399], ["O", "4c", 0.2579, 0.25, 0.0345], ["O", "4c", 0.2773, 0.25, 0.7347]]}}, "notes_on_the_results": {"notes": ["DFT reaches this structure both by itself and after a learned potential has taken the relaxation's first steps. No distortion of lower symmetry was looked for, except any that an order of spins or orbitals brings, so the crystal may be unstable against one.", "Through its 6 O, La1 shares edges with 6 La, and corners with 1 La (La–O–La 132°) and 5 Zn. Through its 7 O, La2 shares edges with 8 La and 1 Zn, and corners with 1 La and 2 Zn. Through its 3 O, Zn shares an edge with 1 La, and corners with 7 La.", "Another structure of this formula, one built by analogy with a form of La₂HgO₄, in space group C2/m, lies 10 meV per atom above the crystal.", "No moments survive from a start with parallel spins.", "The band gap is indirect, from a point near k = (0, 0.25, 0) to Γ. The least direct gap lies at Γ. Here k is in the reciprocal axes of the conventional cell."]}, "run_times": {"relaxation_and_ground_state": ["The learned potential PET-MAD, first guess at the structure, which DFT may not use (28 atoms): 12 s on 4 vCPUs (Intel Xeon).", "r²SCAN single point, 3 runs (28 atoms): from 19 s to 38 s (both of those: 20 k-points, spin-polarised) on 4 vCPUs, summing to 78 s.", "r²SCAN relaxation, 2 runs (28 atoms, 6 steps): 26 s (20 k-points) and 1.7 min (12 k-points) on 4 vCPUs.", "r²SCAN single point with band energies, 3 runs (28 atoms, 20 k-points): from 18 s (bands at 12 k-points) to 40 s (bands at 59 k-points) on 4 vCPUs, summing to 81 s.", "Together these used 20 vCPU-minutes."]}}